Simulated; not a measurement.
{"formula": "Sr5Nb4O15", "space_group": "P-3c1", "property": "the electronic and static permittivities, Born charges and optical vibrations at Γ", "method": {"name": "the dielectric response, starting from the crystal as relaxed in HSE06", "program": "our DFT code", "run_in": "HSE06", "by_quantity": ["birefringence: HSE06, of the electrons alone, at long wavelengths; in size", "refractive index: HSE06, of the electrons alone, at long wavelengths"], "in_general": "Perturbation theory gives the electronic permittivity and, except in most magnets, the Born charges. Where it can't take the ground state's functional, another stands in. Harmonic vibrations give the ions' part. Against measurements, r²SCAN's electronic permittivity was typically 5% off (HSE06's 2%), at worst 31% high or 66% low, and the top frequency 3%. Across 120 crystals, r²SCAN's static permittivity was typically 4% off below 20, and 21% above. Our DFT code gives the electrons' response and force constants. A repeat uses VASP. Our own scripts take slopes where runs give only forces or Berry phases, impose symmetry and sum rules, find the modes, and apply Gonze and Lee's formulas.", "caveats": ["Our DFT code calculated the response to a field and the vibrations at Γ by perturbation theory in HSE06, for the relaxed crystal. The force constants come from a coarser k-mesh than usual, and are corrected by the change that r²SCAN shows between the two. The field's k-mesh was a little too coarse. So the response is corrected by two thirds of the change that r²SCAN shows from that mesh to a converged one, since HSE06's electronic permittivity changed by about that share in our tests.", "Those differ slightly, which adds to the error of any difference between the runs, and can by itself fail a check."]}, "values": {"electronic_permittivity": 4.21, "static_permittivity": 80.2, "refractive_index": 2.052, "birefringence": 0.126, "lowest_optical_vibration_at_Γ_in_cm⁻¹": 40, "highest_vibration_at_Γ_without_the_longitudinal_shift_in_cm⁻¹": 869, "highest_vibration_at_Γ_with_the_longitudinal_shift_in_cm⁻¹": 870}, "structure": {"cell": {"a": 5.654, "c": 22.99}, "sites": [["Sr", "2a", 0, 0, 0.25], ["Sr", "4d", "1/3", "2/3", 0.0288], ["Sr", "4d", "1/3", "2/3", 0.3582], ["Nb", "4c", 0, 0, 0.0914], ["Nb", "4d", "1/3", "2/3", 0.1975], ["O", "6f", 0.4581, 0, 0.25], ["O", "12g", 0.0996, 0.33, 0.4437], ["O", "12g", 0.1208, 0.3328, 0.6545]], "relaxed_in": "HSE06", "starting_structure": "a measured one from the Crystallography Open Database"}, "notes_on_the_results": {"notes": ["Our DFT code calculated the response to a field and the vibrations at Γ by perturbation theory in HSE06, for the relaxed crystal. The force constants come from a coarser k-mesh than usual, and are corrected by the change that r²SCAN shows between the two. The field's k-mesh was a little too coarse. So the response is corrected by two thirds of the change that r²SCAN shows from that mesh to a converged one, since HSE06's electronic permittivity changed by about that share in our tests. Uncorrected, its mean is 4.19.", "Electronic permittivity ε∞, with the ions held: 4.38 in the plane of a and b and 3.87 along c, with a mean of 4.21. Well below the gap and above the vibrations, the mean gives a refractive index of 2.052, and the birefringence is 0.126, with the lower index for a field along c.", "Born charges in e, as means over directions, with their range over an element's sites: Sr +2.39 to +2.91, Nb +5.94 to +7.21, O −2.91 to −2.38.", "Static permittivity, with the ions free and the cell held: 109 in the plane of a and b and 23.4 along c, with a mean of 80.2. Of the 75.9 that the ions add to the mean, 36.9 comes from the vibration at 64 cm⁻¹ (kinetic energy 58% O, 29% Sr and 13% Nb), 10.4 from that at 52 cm⁻¹ (46% Sr, 30% O and 24% Nb) and 9.79 from that at 128 cm⁻¹ (61% Sr and 36% O). The polar vibrations' mean frequency, weighted by what each adds and taken over inverse squares, is 73 cm⁻¹.", "Optical vibrations at Γ, without the longitudinal shift, run from 40 to 869 cm⁻¹, and number 141. The lowest one's kinetic energy is 36% O, 33% Nb and 31% Sr, and the highest one's 98% O. With the field that a long polar wave brings, the highest frequency in any direction is 870 cm⁻¹."]}, "run_times": {"this_calculation": ["Our DFT code, HSE06 DFPT Γ-point phonons with their ground state (48 atoms, 9 k-points): 8.4 min on 32 vCPUs (AMD EPYC).", "Our DFT code, r²SCAN DFPT Γ-point phonons with their ground state, 2 runs (48 atoms): 79 s (9 k-points) and 2.5 min (16 k-points) on 16 vCPUs (AMD EPYC).", "Our DFT code, HSE06 single point (48 atoms, 9 k-points): 21 s on 16 vCPUs (AMD EPYC).", "Our DFT code, HSE06 DFPT permittivity and Born charges with their ground state (48 atoms, 9 k-points): 26 min on 32 vCPUs (Intel Xeon).", "Our DFT code, r²SCAN DFPT permittivity and Born charges with their ground state (48 atoms, 9 k-points): 81 s on 16 vCPUs (AMD EPYC).", "Our DFT code, r²SCAN DFPT permittivity and Born charges with their ground state (48 atoms, 16 k-points, further k-points of its own for the field's response): 45 s on 16 vCPUs (AMD EPYC).", "Together these used 20 vCPU-hours."]}}